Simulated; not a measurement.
{"material": "Rh(001) on Y₂O₃(110) (bixbyite structure)", "family": "metal films on oxides and halides", "design": {"metal": "Rh(001)", "substrate": "Y2O3(110)"}, "interface": "Rh(001) on Y₂O₃(110) (bixbyite structure)", "metal_structure": "fcc", "model": "A clean film on a clean face, at 0 K. It is strained to a common cell with at least six of its atoms to a layer, and never to a smaller one or a multiple of that, even where the two lattices match, so it usually meets the face at many different sites. The work of adhesion is the work to part them, or twice the metal's surface energy if that is less. The contact angle follows from it by the Young–Dupré equation.", "method": "r²SCAN+rVV10 with PAW at 450 eV, in the DFT code. The learned potential PET-MAD searched for the face's reconstruction and the film's placing, and DFT relaxed the lowest that it found, with the ceramic's lower half held and the film's outer layers rigid. There is no dipole correction. Each material's crystal and surface energy, and an insulator's band edges, were calculated once beforehand, and aren't among this design's timed runs.", "check_against_measurements": {"summary": "The work of adhesion was compared with published wetting, mostly read at second hand (Harding 1970, Ogino 1973, Li 1992, Gladkikh 2015, and others). Nearly all is of liquid drops, whose works were divided by 0.78, the median ratio of the liquids' measured tensions to the calculated surface energies. On 46 pairs, changes were 0.73 J/m² off, against 0.84 for predicting none, but changes of substrate alone were no better than predicting none, and Fe, Co and Ni on silica came out about 1 J/m² too low. So the least change is supported only for a change of metal. A single contact angle, fitted to all pairs, does better, at 0.60. Pairs that reacted in the laboratory were left out, though some are allowed here, such as Ti on MgO. The angle was not scored, and the height and the barrier are unchecked. Three pairs that were found later, on Y₂O₃ and BaTiO₃, were missed by 0.4 to 0.6 J/m², and leave those figures nearly as they are. Only 16 of the listed crystals were compared, so the rest are unchecked, as are films of Sb, Bi and compounds.", "properties": {"work of adhesion": {"bar": "missed, with an error in a change of 0.73 J/m² where at most 0.45 was allowed, and 73% of signs right where 80% were needed", "least_change_taken_as_resolved": "0.8 J/m²"}}, "failed": {"a work of adhesion's change between two substrates": "an error in a change of 0.68 J/m², against a bar of 0.45 and 0.60 for predicting no change"}}, "known_limit": "The work to part is the strained film's, while the metal's surface energy is the unstrained one. The contact angle, the cap on the work of adhesion and any interface energy therefore mix the two, and may be biased where the strain changes the film's area by over 5%, as it does in this cell. The size of that bias wasn't calculated.", "caution": "Some of these results are doubtful; see the notes after them.", "work_of_adhesion_J_per_m2": 1.89, "work_to_part_J_per_m2": 1.89, "work_to_part_before_sides_relax_J_per_m2": 2.23, "work_to_part_by_PET_MAD_J_per_m2": 1.76, "given_back_as_sides_relax_J_per_m2": {"film": 0.17, "ceramic": 0.17}, "contact_angle_degrees": 113, "metal_surface_energy_J_per_m2": 3.08, "ceramic_surface_energy_mean_of_both_faces_J_per_m2": 1.51, "first_layer_above_highest_ceramic_atom_angstrom": 2.22, "first_layer_to_nearest_ceramic_atom": {"Rh–O": {"least_angstrom": 2.08, "mean_angstrom": 2.77, "film_atoms": 12, "film_atoms_near_the_least": 6, "near_means_within_angstrom": 0.35}, "Rh–Y": {"least_angstrom": 2.72, "mean_angstrom": 3.09, "film_atoms": 12, "film_atoms_near_the_least": 7, "near_means_within_angstrom": 0.35}}, "in_the_top_angstrom_of_a_cell_of_the_bare_face": "6 O and 4 Y", "area_angstrom2": 79.2, "film_principal_strains": [-0.0123, -0.0688], "angle_as_laid_between_film_shortest_in_plane_bond_and_face_shortest_repeat_degrees": 35.3, "k_mesh": [3, 3, 1], "electron_barrier_with_HSE06_edges_eV": 2.59, "ceramic_HSE06_gap_on_its_mesh_eV": 5.69, "barrier_range_over_the_middle_atoms_eV": 0.32, "barrier_definition": "The bulk's HSE06 conduction edge, lined up on the electrostatic potential at the slab's middle atoms, less the slab's r²SCAN+rVV10 Fermi level. The range is the span of those atoms' line-ups. That span is between single sites of a thin, relaxed slab, and isn't the mean's error. In 173 test designs the innermost atoms alone moved the mean by at most about 0.25 eV.", "bulk_HSE06_and_r2SCAN_edges_seconds_on_16_CPUs": 275, "structure_relaxed_by_PET_MAD": {"cell_angstrom": [[-3.055, 8.641, 0.0], [-9.165, 0.0, 0.0], [0.0, 0.0, 32.775]], "elements": ["O", "Y", "O", "O", "Y", "Y", "O", "O", "Y", "O", "Y", "O", "O", "O", "Y", "Y", "O", "O", "O", "Y", "O", "Y", "O", "O", "Y", "Y", "O", "O", "Y", "O", "Y", "O", "O", "O", "Y", "Y", "O", "O", "O", "Y", "O", "Y", "O", "O", "Y", "Y", "O", "O", "Y", "O", "Y", "O", "O", "O", "Y", "Y", "O", "O", "O", "Y", "O", "Y", "O", "O", "Y", "Y", "O", "O", "Y", "O", "Y", "O", "O", "O", "Y", "Y", "O", "O", "O", "Y", "Rh", "Rh", "Rh", "Rh", "Rh", "Rh", "Rh", "Rh", "Rh", "Rh", "Rh", "Rh", "Rh", "Rh", "Rh", "Rh", "Rh", "Rh", "Rh", "Rh", "Rh", "Rh", "Rh", "Rh", "Rh", "Rh", "Rh", "Rh", "Rh", "Rh", "Rh", "Rh", "Rh", "Rh", "Rh", "Rh", "Rh", "Rh", "Rh", "Rh", "Rh", "Rh", "Rh", "Rh", "Rh", "Rh", "Rh", "Rh"], "positions_angstrom": [[-3.92, 4.39, 5.5], [-7.374, 8.434, 5.7], [-6.876, 6.312, 5.565], [-9.703, 2.736, 5.732], [-4.6, 6.423, 5.876], [-7.662, 2.129, 5.909], [-5.504, 1.663, 5.784], [-2.401, 6.682, 6.081], [-1.822, 4.477, 6.059], [-5.33, 8.624, 6.123], [-4.784, 3.307, 7.224], [-8.303, 0.817, 7.447], [-8.297, 7.821, 7.514], [-7.094, 3.423, 7.501], [-7.466, 5.655, 7.609], [-1.335, 1.385, 7.526], [-9.658, 5.267, 7.75], [-5.146, 5.54, 7.792], [-2.595, 3.245, 7.749], [-10.524, 7.386, 7.859], [-2.322, 0.101, 9.156], [-7.428, 2.013, 9.287], [-5.114, 2.201, 9.238], [-2.597, 6.333, 9.424], [-4.58, 0.002, 9.524], [-1.542, 4.313, 9.504], [-9.64, 2.306, 9.548], [-7.107, 6.431, 9.734], [-4.792, 6.62, 9.734], [-9.907, 8.563, 9.817], [-1.72, 1.218, 11.097], [-9.642, 5.394, 11.198], [-7.105, 3.055, 11.22], [-2.582, 3.374, 11.29], [-10.891, 7.281, 11.364], [-4.781, 2.96, 11.364], [-5.115, 5.175, 11.445], [-3.914, 0.801, 11.519], [-3.914, 7.835, 11.528], [-7.44, 5.26, 11.606], [-6.952, 0.004, 12.939], [-10.494, 4.18, 12.994], [-0.712, 1.924, 13.003], [-6.843, 6.792, 13.185], [-7.631, 2.164, 13.257], [-4.585, 6.478, 13.236], [-2.334, 6.158, 13.321], [-5.37, 2.39, 13.482], [-4.764, 0.134, 13.506], [-8.309, 4.317, 13.596], [-10.887, 7.701, 14.852], [-5.26, 5.132, 14.978], [-2.19, 3.513, 14.965], [-4.055, 7.784, 15.047], [-1.324, 1.355, 15.093], [-7.448, 5.679, 15.15], [-3.525, 0.926, 15.251], [-8.156, 1.275, 15.304], [-8.689, 7.566, 15.331], [-4.375, 3.094, 15.326], [-8.416, 4.417, 16.776], [-4.401, 6.336, 16.765], [-11.237, 6.482, 16.68], [-5.613, 2.031, 16.915], [-1.516, 4.301, 17.008], [-7.652, 8.621, 17.084], [-6.581, 6.627, 17.132], [-1.014, 2.098, 17.219], [-7.821, 2.294, 17.299], [-3.757, 4.253, 17.289], [-7.83, 5.524, 18.711], [-3.612, 1.107, 18.828], [-3.989, 7.333, 18.761], [-8.702, 7.641, 18.793], [-4.723, 3.012, 18.749], [-10.884, 7.275, 18.72], [-8.249, 0.838, 18.885], [-10.068, 5.165, 18.986], [-6.849, 3.502, 19.019], [-1.393, 0.826, 18.978], [-13.445, 14.115, 21.009], [-12.293, 11.75, 21.49], [-9.655, 11.556, 21.02], [-17.21, 13.654, 21.153], [-14.964, 12.044, 21.145], [-13.796, 9.606, 21.667], [-11.098, 9.358, 20.965], [-11.859, 16.379, 20.922], [-10.757, 13.936, 21.599], [-16.375, 9.812, 20.963], [-15.337, 7.414, 21.49], [-15.81, 15.784, 20.971], [-13.796, 16.092, 22.825], [-12.632, 13.636, 23.436], [-10.402, 12.054, 23.444], [-18.08, 14.252, 23.479], [-15.314, 13.93, 22.965], [-14.109, 11.453, 23.486], [-11.876, 9.877, 23.408], [-9.215, 9.613, 22.85], [-8.083, 7.186, 23.388], [-16.866, 11.748, 22.932], [-15.704, 9.311, 23.431], [-13.434, 7.714, 23.427], [-14.311, 13.206, 25.381], [-12.274, 11.766, 25.381], [-10.237, 10.326, 25.381], [-17.875, 12.486, 25.381], [-15.838, 11.046, 25.381], [-13.802, 9.606, 25.381], [-11.765, 8.166, 25.381], [-12.783, 15.366, 25.381], [-10.746, 13.926, 25.381], [-17.366, 8.886, 25.381], [-15.329, 7.446, 25.381], [-16.348, 14.646, 25.381], [-14.565, 15.006, 27.276], [-12.529, 13.566, 27.276], [-10.492, 12.126, 27.276], [-18.13, 14.286, 27.276], [-16.093, 12.846, 27.276], [-14.056, 11.406, 27.276], [-12.02, 9.966, 27.276], [-9.983, 8.526, 27.276], [-7.946, 7.085, 27.276], [-17.62, 10.686, 27.276], [-15.584, 9.246, 27.276], [-13.547, 7.806, 27.276]]}, "structure_relaxed_by_DFT": {"cell_angstrom": [[-3.055, 8.641, 0.0], [-9.165, 0.0, 0.0], [0.0, 0.0, 32.775]], "elements": ["O", "Y", "O", "O", "Y", "Y", "O", "O", "Y", "O", "Y", "O", "O", "O", "Y", "Y", "O", "O", "O", "Y", "O", "Y", "O", "O", "Y", "Y", "O", "O", "Y", "O", "Y", "O", "O", "O", "Y", "Y", "O", "O", "O", "Y", "O", "Y", "O", "O", "Y", "Y", "O", "O", "Y", "O", "Y", "O", "O", "O", "Y", "Y", "O", "O", "O", "Y", "O", "Y", "O", "O", "Y", "Y", "O", "O", "Y", "O", "Y", "O", "O", "O", "Y", "Y", "O", "O", "O", "Y", "Rh", "Rh", "Rh", "Rh", "Rh", "Rh", "Rh", "Rh", "Rh", "Rh", "Rh", "Rh", "Rh", "Rh", "Rh", "Rh", "Rh", "Rh", "Rh", "Rh", "Rh", "Rh", "Rh", "Rh", "Rh", "Rh", "Rh", "Rh", "Rh", "Rh", "Rh", "Rh", "Rh", "Rh", "Rh", "Rh", "Rh", "Rh", "Rh", "Rh", "Rh", "Rh", "Rh", "Rh", "Rh", "Rh", "Rh", "Rh"], "positions_angstrom": [[-3.92, 4.39, 5.5], [-7.374, 8.434, 5.7], [-6.876, 6.312, 5.565], [-9.703, 2.736, 5.732], [-4.6, 6.423, 5.876], [-7.662, 2.129, 5.909], [-5.504, 1.663, 5.784], [-2.401, 6.682, 6.081], [-1.822, 4.477, 6.059], [-5.33, 8.624, 6.123], [-4.784, 3.307, 7.224], [-8.303, 0.817, 7.447], [-8.297, 7.821, 7.514], [-7.094, 3.423, 7.501], [-7.466, 5.655, 7.609], [-1.335, 1.385, 7.526], [-9.658, 5.267, 7.75], [-5.146, 5.54, 7.792], [-2.595, 3.245, 7.749], [-10.524, 7.386, 7.859], [-2.322, 0.101, 9.156], [-7.428, 2.013, 9.287], [-5.114, 2.201, 9.238], [-2.597, 6.333, 9.424], [-4.58, 0.002, 9.524], [-1.542, 4.313, 9.504], [-9.64, 2.306, 9.548], [-7.107, 6.431, 9.734], [-4.792, 6.62, 9.734], [-9.907, 8.563, 9.817], [-1.72, 1.218, 11.097], [-9.642, 5.394, 11.198], [-7.105, 3.055, 11.22], [-2.582, 3.374, 11.29], [-10.891, 7.281, 11.364], [-4.781, 2.96, 11.364], [-5.115, 5.175, 11.445], [-3.914, 0.801, 11.519], [-3.914, 7.835, 11.528], [-7.44, 5.26, 11.606], [-6.954, 0.008, 12.922], [-10.49, 4.18, 12.981], [-0.709, 1.926, 12.988], [-6.84, 6.797, 13.17], [-7.631, 2.166, 13.248], [-4.583, 6.48, 13.228], [-2.332, 6.158, 13.312], [-5.372, 2.389, 13.473], [-4.769, 0.137, 13.497], [-8.305, 4.318, 13.583], [-10.889, 7.71, 14.838], [-5.253, 5.129, 14.958], [-2.188, 3.511, 14.937], [-4.054, 7.789, 15.03], [-1.322, 1.357, 15.078], [-7.44, 5.689, 15.13], [-3.521, 0.929, 15.221], [-8.16, 1.272, 15.278], [-8.693, 7.567, 15.304], [-4.368, 3.093, 15.313], [-8.411, 4.428, 16.732], [-4.397, 6.337, 16.734], [-11.235, 6.489, 16.654], [-5.607, 2.035, 16.886], [-1.504, 4.312, 16.962], [-7.651, 8.624, 17.051], [-6.574, 6.629, 17.097], [-1.006, 2.113, 17.188], [-7.818, 2.301, 17.264], [-3.747, 4.253, 17.263], [-7.822, 5.529, 18.667], [-3.594, 1.118, 18.745], [-3.988, 7.344, 18.721], [-8.704, 7.638, 18.753], [-4.711, 3.018, 18.719], [-10.881, 7.269, 18.69], [-8.246, 0.827, 18.832], [-10.053, 5.161, 18.934], [-6.84, 3.514, 18.945], [-1.393, 0.831, 18.934], [-13.46, 14.1, 20.96], [-12.298, 11.749, 21.494], [-9.669, 11.574, 20.965], [-17.215, 13.649, 21.108], [-14.97, 12.05, 21.103], [-13.792, 9.576, 21.642], [-11.086, 9.364, 20.927], [-11.866, 16.398, 20.889], [-10.781, 13.935, 21.571], [-16.367, 9.818, 20.914], [-15.334, 7.42, 21.489], [-15.808, 15.754, 20.915], [-13.801, 16.08, 22.766], [-12.654, 13.638, 23.392], [-10.394, 12.035, 23.397], [-18.096, 14.247, 23.44], [-15.327, 13.912, 22.908], [-14.111, 11.44, 23.444], [-11.872, 9.862, 23.359], [-9.224, 9.609, 22.79], [-8.1, 7.185, 23.34], [-16.87, 11.754, 22.873], [-15.734, 9.323, 23.38], [-13.424, 7.692, 23.382], [-14.319, 13.198, 25.345], [-12.282, 11.758, 25.345], [-10.245, 10.318, 25.345], [-17.883, 12.478, 25.345], [-15.846, 11.038, 25.345], [-13.81, 9.598, 25.345], [-11.773, 8.158, 25.345], [-12.791, 15.359, 25.345], [-10.755, 13.918, 25.345], [-17.374, 8.878, 25.345], [-15.337, 7.438, 25.345], [-16.356, 14.639, 25.345], [-14.574, 14.999, 27.24], [-12.537, 13.558, 27.24], [-10.5, 12.118, 27.24], [-18.138, 14.278, 27.24], [-16.101, 12.838, 27.24], [-14.064, 11.398, 27.24], [-12.028, 9.958, 27.24], [-9.991, 8.518, 27.24], [-7.954, 7.078, 27.24], [-17.628, 10.678, 27.24], [-15.592, 9.238, 27.24], [-13.555, 7.798, 27.24]]}, "notes_on_the_results": {"warnings": ["The first layer's atoms have moved sideways against one another by 0.7 Å in rms, so that layer has turned or rearranged under the rest of the film, and the results are for that structure. In PET-MAD this placing takes 1.76 J/m² to part, against a median of 1.39 for all 16."]}, "run_times": ["search of a film's placings with PET-MAD (128 atoms): 147 s on 16 vCPUs (AMD EPYC).", "r²SCAN+rVV10 relaxation of a slab, 5 runs (48 to 128 atoms): 49 to 299 s each on 16 vCPUs (AMD EPYC, Intel Xeon).", "r²SCAN+rVV10 levels of a slab (128 atoms): 213 s on 16 vCPUs (Intel Xeon)."]}